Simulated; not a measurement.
{"formula": "Cu2SiO3", "space_group": "Imm2", "property": "band gap", "method": {"name": "HSE06, without phonons or spin–orbit coupling, but for the values that name the coupling", "program": "dft", "known_error": "In our tests on 80 compounds of Cu or Ag, HSE06 missed the measured gap by 0.35 eV on average, and was usually too narrow."}, "notes": ["Coordinates of k are in the reciprocal axes of the conventional cell.", "The remaining notes are on the crystal's structure and ground state.", "r²SCAN binds monovalent Cu in oxides too weakly against divalent Cu and the metal, by about 0.1 eV for each Cu atom in our test against measurement. So it makes Cu₂O unstable against CuO and Cu, though the real one is stable."], "caution": "The crystal's structure or ground state is in some doubt; see the notes after the results.", "structure": {"cell": {"a": 2.834, "b": 10.689, "c": 4.382}, "sites": [["Cu", "4d", 0, 0.278, 0], ["Si", "2a", 0, 0, 0.0418], ["O", "2b", 0, 0.5, 0.341], ["O", "4d", 0, 0.1264, 0.2458]], "relaxed_in": "r²SCAN", "starting_structure": "a guess, made by putting other elements into a known structure and scaling its cell"}, "values": {"band_gap_eV": 2.4, "gap_type": "indirect", "valence_top_at": "zone-boundary point k = (0.5, 0.5, 0.5)", "conduction_bottom_at": "Γ", "least_direct_gap_eV": 2.58, "least_direct_gap_at": "Γ", "band_gap_with_spin_orbit_eV": 2.39}, "ground_state": {"method": "r²SCAN", "program": "dft", "energy_above_hull_meV_per_atom": 231, "band_gap_eV": 0.94, "magnetic_order": "none"}, "notes_on_the_results": {"notes": ["The gap with spin–orbit coupling is HSE06's, less the 0.01 eV that the coupling takes from the gap in r²SCAN on this structure.", "The remaining notes are on the crystal's structure and ground state.", "The crystal's relaxation moved far from the starting structure."]}, "run_times": {"this_property": ["HSE06 single point (6 atoms, 288 k-points): 13 s on 16 vCPUs (AMD EPYC).", "r²SCAN+SOC single point with band energies (6 atoms, 240 k-points, with a search for the band edges over many further k-points): 12 s on 16 vCPUs (AMD EPYC).", "Together these used 6.7 vCPU-minutes.", "Of these, the runs added for a study of the band edges with spin–orbit coupling (methods run: r²SCAN+SOC) used 3.2 vCPU-minutes.", "A calculation may also rest on runs that weren't added for it."]}}